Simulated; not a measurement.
{"formula": "MgPdF6", "space_group": "R-3", "property": "Seebeck coefficient against doping and temperature", "of": {"carriers": "holes"}, "method": {"name": "Boltzmann equation at a constant relaxation time, on r²SCAN's bands with spin–orbit coupling", "program": "The DFT code and BoltzTraP2 26.3.1"}, "notes": ["BoltzTraP2 interpolated the bands from 83 k-points that symmetry leaves distinct, and misses further points near the edges by about 1 meV.", "Each mass is that of one parabolic band with as many holes and the same conductivity or Seebeck coefficient.", "The values without an axis are for grains of all orientations side by side.", "While one sign of carrier conducts, the coefficient depends on how the relaxation time changes with energy, and not on its length. The second set of values has scattering in proportion to the density of states, which in doped crystals missed measurements by more, nearly always falling short, and sometimes had the wrong sign.", "Doping only moves the Fermi level in the static crystal's bands, which is crude at 10²¹ per cm³. Phonon drag and polarons are left out, and whether the crystal can be so doped or so heated isn't calculated.", "The remaining notes are on the crystal's structure and ground state.", "In our tests on compounds of Rh, Ir, Pd, Pt or Au with oxygen or a halogen, the gap in r²SCAN was typically 30 to 50% narrower than HSE06's, which may itself be too wide."], "caution": "Some of these results are doubtful; see the notes after them.", "values": {"net_doping_per_cm3": [1e+18, 1e+19, 1e+20, 1e+21], "seebeck_coefficient_microvolt_per_K": {"300 K": [784, 586, 388, 194], "600 K": [842, 643, 445, 247], "900 K": [872, 674, 476, 277]}, "seebeck_coefficient_with_scattering_by_density_of_states_microvolt_per_K": {"300 K": [733, 534, 337, 147], "600 K": [818, 620, 422, 227], "900 K": [862, 663, 465, 268]}, "seebeck_coefficient_by_axis_microvolt_per_K": {"a": {"300 K": [786, 588, 390, 196], "600 K": [841, 643, 444, 246], "900 K": [870, 671, 473, 274]}, "c": {"300 K": [782, 584, 386, 192], "600 K": [843, 644, 446, 248], "900 K": [876, 678, 479, 281]}}, "conductivity_over_relaxation_time_1e18_per_ohm_m_s": {"300 K": [0.005, 0.05, 0.49, 4.6], "600 K": [0.0032, 0.032, 0.32, 3.0], "900 K": [0.0024, 0.024, 0.24, 2.3]}, "conductivity_over_relaxation_time_by_axis_1e18_per_ohm_m_s": {"a": {"300 K": [0.0044, 0.044, 0.44, 4.1], "600 K": [0.0029, 0.029, 0.29, 2.7], "900 K": [0.0021, 0.021, 0.21, 2.0]}, "c": {"300 K": [0.006, 0.06, 0.6, 5.5], "600 K": [0.0039, 0.039, 0.38, 3.6], "900 K": [0.0029, 0.029, 0.29, 2.8]}}, "fermi_level_below_the_valence_band_top_eV": {"300 K": [-0.18, -0.12, -0.06, 0.01], "600 K": [-0.42, -0.3, -0.18, -0.05], "900 K": [-0.67, -0.49, -0.31, -0.13]}, "conductivity_mass_in_electron_masses": {"300 K": [5.7, 5.7, 5.7, 6.1], "600 K": [8.8, 8.8, 8.8, 9.3], "900 K": [12, 12, 12, 12]}, "seebeck_mass_in_electron_masses": {"300 K": [9.5, 9.5, 9.5, 9.1], "600 K": [7.4, 7.4, 7.4, 7.1], "900 K": [6.3, 6.3, 6.2, 6.1]}, "highest_power_factor_over_relaxation_time_1e10_W_per_m_K2_s": {"300 K": 17, "600 K": 18, "900 K": 17}, "doping_at_that_power_factor_per_cm3": {"300 K": 1e+21, "600 K": 1e+21, "900 K": 1e+21}, "seebeck_coefficient_at_that_power_factor_microvolt_per_K": {"300 K": 194, "600 K": 247, "900 K": 277}, "gap_of_these_bands_eV": 2.45}, "structure": {"cell": {"a": 4.953, "c": 13.546}, "sites": [["Mg", "3a", 0, 0, 0], ["Pd", "3b", 0, 0, 0.5], ["F", "18f", 0.009, 0.3634, 0.2488]], "relaxed_in": "r²SCAN", "starting_structure": "a measured one from the Crystallography Open Database"}, "ground_state": {"method": "r²SCAN", "program": "dft", "energy_above_hull_meV_per_atom": 0, "magnetic_order": "none"}, "notes_on_the_results": {"notes": ["The holes are so heavy that they may hop rather than move in bands, which the calculation assumes.", "The bands have a gap of 2.45 eV, against a gap of 2.45 eV without spin–orbit coupling.", "Within 0.3 eV of their top, the valence bands have maxima at the zone-boundary point k = (0, 0.5, 1) (3 valleys) and at a point near k = (0.41, −0.04, 1.29) (6 valleys, 0.23 eV lower). Here k is in the reciprocal axes of the conventional cell. Valleys with a barrier of under 15 meV between them count as one.", "The highest power factor is sought among the dopings of 10¹⁷ to 10²¹ per cm³ that give the coefficient the carriers' own sign, and leave the Fermi level within 0.5 eV of the gap. At 300, 600 and 900 K it is still rising at one of those limits."], "on_the_method": {"known_error": "In our only tests with gaps over 1 eV in r²SCAN, on three oxides and TiCoSb, whose gaps reach 2.2 eV, it fell short of all 14 measured coefficients, typically by a third."}}, "run_times": {"this_property": ["r²SCAN+SOC single point with band energies, 2 runs (8 atoms, 100 k-points): 7 s (bands at 74 k-points) and 9 s (bands at 33 k-points) on 16 vCPUs (AMD EPYC).", "BoltzTraP2, band interpolation and Boltzmann transport (8 atoms, 5 bands, 83 irreducible k-points): 8 s on 4 vCPUs (Intel Xeon).", "BoltzTraP2, band interpolation and search for valleys (8 atoms, 5 bands, 83 irreducible k-points): 3 s on 4 vCPUs (Intel Xeon).", "Together these used 5.0 vCPU-minutes."]}}